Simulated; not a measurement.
{"formula": "Cu2MoO4", "space_group": "Fddd", "property": "point defect", "of": {"defect": "O vacancy"}, "method": {"name": "DD-RSH-CAM supercell at one k-point, with the atoms held where r²SCAN left them after a search in PBEsol, and corrected for its size", "program": "VASP 6.6.1, with our DFT code for the band gap and the permittivities, and pydefect 0.10.1 for the correction", "known_error": "Seven anion vacancies' levels were 0.2 eV from measured ones on average."}, "notes": ["Only the nearest neighbours are listed, so longer bonds may be left out.", "The remaining notes are on the crystal's structure and ground state.", "r²SCAN binds monovalent Cu in oxides too weakly against divalent Cu and the metal, by about 0.1 eV for each Cu atom in our test against measurement. So it makes Cu₂O unstable against CuO and Cu, though the real one is stable.", "r²SCAN puts Cu's and Ag's filled d levels too high, so such a compound's gap is typically 0.8 to 1.5 eV too narrow, and can close."], "caution": "Some of these results are doubtful; see the notes after them.", "structure": {"origin_choice": 2, "cell": {"a": 8.917, "b": 9.26, "c": 9.949}, "sites": [["Cu", "16g", 0.125, 0.125, 0.4927], ["Mo", "8a", 0.125, 0.125, 0.125], ["O", "32h", -0.0133, 0.267, 0.4833]], "relaxed_in": "r²SCAN", "starting_structure": "a calculated one from the Open Quantum Materials Database"}, "values": {"host_band_gap_eV": 3.54, "stable_charges": [2, 1, 0, -1], "transition_levels": [{"charges": "+2/+1", "above_valence_band_eV": 0.79, "below_conduction_band_eV": 2.75}, {"charges": "+1/0", "above_valence_band_eV": 1.34, "below_conduction_band_eV": 2.21}, {"charges": "0/-1", "above_valence_band_eV": 2.35, "below_conduction_band_eV": 1.19}]}, "ground_state": {"method": "r²SCAN", "program": "our DFT code", "energy_above_hull_meV_per_atom": 52, "magnetic_order": "none"}, "notes_on_the_results": {"notes": ["Charges from +2 to −2 were calculated, in a supercell of 70 atoms whose images lie 9.9 Å apart. There, at one mean-value k-point, away from Γ, VASP relaxed about 20 defect structures with PBEsol, and then, with r²SCAN, the best at each charge that the defect held. A relaxation stops, often at its first step in the second functional, once it is predicted to gain under 4 meV more in the first or 8 meV in the second, and that gain is counted. One that runs out of steps may have up to 50 meV left. The size correction (after Kumagai and Oba) uses a static permittivity of 7.4 to 9.7 by axis.", "VASP then ran DD-RSH-CAM on five of the defect's structures and on the perfect cell, with the atoms held. Those are the states that were stable in r²SCAN or might become so, and the hybrid hasn't tested any other charge. The valence-band top is the perfect cell's highest level, moved by r²SCAN's step from its k-point to the true top, and the gap of 3.5 eV is DD-RSH-CAM's by our DFT code. DD-RSH-CAM's share of exact exchange falls from 100% at short range to 18% at long range, which is the inverse of the crystal's electronic permittivity, and is half way between at 0.4 Å. Where a band edge is made of d levels whose shell isn't full, DD-RSH-CAM's gap can be far too wide: by 1 to 3 eV in the monoxides from MnO to NiO (Liu et al., 2020, J. Phys.: Condens. Matter 32, 015502). In our tests it is 0.7 eV too wide in TiO₂, whose shell is empty, and in LiCoO₂, whose cobalt has no moment, it is 6.5 eV where HSE06 gives 4.2. In our tests DD-RSH-CAM gives Cu₂O its measured gap, but makes those of CuCl, CuBr and CuI 0.5 to 0.8 eV too wide.", "As the Fermi level rises through the gap, the defect's charge goes from +2 to +1, then 0, then −1. (+2/+1) lies 0.79 eV above the valence-band top and 2.75 eV below the conduction-band bottom. (+1/0) lies 1.34 eV above the valence-band top and 2.21 eV below the conduction-band bottom. (0/−1) lies 2.35 eV above the valence-band top and 1.19 eV below the conduction-band bottom.", "At a charge of +2, one Cu atom nearby moves 1.7 Å away from the site, and then has 2 O at 1.83 to 1.90 Å. At a charge of +1, with one unpaired electron and 69% of the atoms' spin on one Mo, one Cu atom nearby moves 1.7 Å away from the site, and then has 2 O at 1.82 to 1.87 Å. At a charge of 0, one Cu atom nearby moves 1.3 Å towards the site, and then has 2 O at 1.97 Å. At a charge of −1, with one unpaired electron and 72% of the atoms' spin on one Mo, one Cu atom nearby moves 1.3 Å towards the site, and then has 3 O at 2.02 to 2.14 Å, while one other Cu atom moves 0.7 Å towards the site.", "At a charge of 0, DD-RSH-CAM leaves a force of 2.8 eV/Å, net of any in the perfect cell, on an atom, so that state might gain up to some tenths of an eV by relaxing.", "Where this defect's charge is +2, +1 or −2, an atom has left its site, or a carrier lies some way off, so the defect has no clear centre. The size correction's point charge is then put at whichever of several places, among the defect's parts, makes the correction largest. One point charge describes so extended a defect only roughly, so those energies and their levels are less sure.", "At a charge of +2 at least one starting structure didn't settle, or rearranged the whole cell, and is left out.", "At +2 the search also started with the cation that has lost its O bonded to another anion nearby. A lower form that none of the starts leads to isn't ruled out.", "The remaining notes are on the crystal's structure and ground state.", "The crystal's relaxation moved far from the starting structure."]}, "run_times": {"this_property": ["Our DFT code, r²SCAN DFPT permittivity and Born charges with their ground state (14 atoms, 75 k-points, further k-points of its own for the field's response): 17 s on 16 vCPUs (AMD EPYC).", "Our DFT code, RPA@r²SCAN dielectric matrix at one q-point with its ground state (14 atoms, 4 k-points, 857 empty bands, 150 eV screening cutoff): 24 s on 16 vCPUs (AMD EPYC).", "Our DFT code, DD-RSH-CAM single point (14 atoms, 4×4×4 k-mesh): 60 s on 16 vCPUs (AMD EPYC).", "Our DFT code, DD-RSH-CAM's screened stand-in single point with band energies (14 atoms, 4×4×4 k-mesh, bands at 2 k-points): 87 s on 16 vCPUs (AMD EPYC).", "Our DFT code, r²SCAN single point (14 atoms, 4×4×4 k-mesh): 17 s on 4 vCPUs (Intel Xeon Platinum 8259CL).", "Our DFT code, HSE06 single point with band energies (14 atoms, 4×4×4 k-mesh, bands at 2 k-points): 68 s on 16 vCPUs (AMD EPYC).", "Our DFT code, r²SCAN single point with band energies (14 atoms, 5×5×5 k-mesh, bands at 4 k-points): 36 s on 4 vCPUs (AMD EPYC 7R43).", "Our DFT code, r²SCAN DFPT Γ-point phonons, permittivity and Born charges with their ground state (14 atoms, 75 k-points, further k-points of its own for the field's response): 2.5 min on 4 vCPUs (Intel Xeon 6975P-C).", "pydefect, finite-size charge corrections, 24 runs: 2 to 4 s each on 4 vCPUs, summing to 64 s.", "Its runs, timed or not, include those on the perfect crystal, and the semilocal search for the defect's structures."]}}